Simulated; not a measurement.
{"formula": "C14H26AuF6N10Ni2O4P", "space_group": "P-1", "property": "band gap and magnetic moments under pressure", "method": {"name": "r²SCAN+rVV10, from cells of slightly less and more volume with the shape and atoms relaxed, at 0 K", "program": "dft", "known_error": "In our tests of r²SCAN on nine mostly stiff crystals without moments, the gap's dE/d ln V was on average 1.0 eV from the measured one and its dE/dP 7 meV per GPa, though a soft crystal's error per GPa can be many times that, and those tests say nothing of a magnet's slopes."}, "notes": ["Its molecules, chains or layers are only weakly bound to one another, so the modulus, and any slope per GPa, is rough.", "The slopes leave out spin–orbit coupling, which can change them.", "The remaining notes are on the crystal's structure and ground state.", "Without a U, the gap in r²SCAN+rVV10 of a compound with moments on an open d shell can be several times too narrow.", "r²SCAN+rVV10 can choose the wrong magnetic order, or give one to a crystal that really has none."], "caution": "Some of these results are doubtful; see the notes after them.", "values": {"gap_slope_with_pressure_meV_per_GPa": -24.9, "gap_slope_with_log_volume_eV": 0.43, "least_direct_gap_slope_with_log_volume_eV": 0.37, "log_moment_slope_with_log_volume": -0.01, "hydrostatic_bulk_modulus_GPa": 17.1}, "structure": {"cell": {"a": 7.02, "b": 7.044, "c": 14.215, "alpha": 77.53, "beta": 76.34, "gamma": 76.52}, "sites": [["Ni", "2i", 0.339, 0.3355, 0.1837], ["Au", "1a", 0, 0, 0], ["C", "2i", 0.096, 0.5572, 0.3397], ["C", "2i", 0.1315, 0.1079, 0.0811], ["C", "2i", 0.151, 0.149, 0.882], ["C", "2i", 0.2766, 0.653, 0.2918], ["C", "2i", 0.3763, 0.8332, 0.6925], ["C", "2i", 0.4055, 0.5837, 0.9994], ["C", "2i", 0.4608, 0.6303, 0.6639], ["P", "1b", 0, 0, 0.5], ["O", "2i", 0.2744, 0.5834, 0.0766], ["O", "2i", 0.3982, 0.7068, 0.9214], ["N", "2i", 0.0703, 0.4305, 0.2749], ["N", "2i", 0.2117, 0.1768, 0.1236], ["N", "2i", 0.241, 0.2375, 0.8149], ["N", "2i", 0.4468, 0.5019, 0.2564], ["N", "2i", 0.4631, 0.1007, 0.2798], ["H", "2i", 0.0222, 0.489, 0.7708], ["H", "2i", 0.0363, 0.3278, 0.6453], ["H", "2i", 0.006, 0.3162, 0.3154], ["H", "2i", 0.117, 0.464, 0.4098], ["H", "2i", 0.2443, 0.7643, 0.2282], ["H", "2i", 0.2554, 0.8242, 0.7568], ["H", "2i", 0.3119, 0.7257, 0.3444], ["H", "2i", 0.3171, 0.9365, 0.6324], ["H", "2i", 0.3614, 0.0621, 0.3408], ["H", "2i", 0.3461, 0.5675, 0.6476], ["H", "2i", 0.4244, 0.3557, 0.4027], ["H", "2i", 0.4475, 0.4271, 0.7899], ["H", "2i", 0.4783, 1.0215, 0.7522], ["F", "2i", 0.0402, 0.0089, 0.3823], ["F", "2i", 0.1424, 0.7838, 0.5117], ["F", "2i", 0.1912, 0.1025, 0.4863]], "relaxed_in": "r²SCAN+rVV10", "starting_structure": "a measured one from the Crystallography Open Database"}, "ground_state": {"method": "r²SCAN+rVV10", "program": "dft", "energy_above_hull_meV_per_atom": 212, "band_gap_eV": 2.24, "band_gap_with_spin_orbit_eV": 2.25, "magnetic_order": "antiferromagnetic"}, "notes_on_the_results": {"notes": ["With 2% less and more volume (steps of 0.02 in ln V), and the shape and atoms relaxed, in the same magnetic order, the pressure changes by +0.37 and −0.31 GPa, which is a bulk modulus of 17.1 GPa. Each 1% of volume changes a by 0.33%, b by 0.30% and c by 0.29%, and the angles too.", "The r²SCAN+rVV10 gap changes by −9 meV when squeezed and by +8 meV when stretched, so dE/d ln V is 0.43 eV and dE/dP is −24.9 meV per GPa.", "The least direct gap changes by −8 meV when squeezed and by +7 meV when stretched, so its dE/d ln V is 0.37 eV and its dE/dP is −21.8 meV per GPa.", "The integral of the spin density's size, which is 0.07 μB per atom, changes by +0.03% when squeezed and by −0.02% when stretched, so d ln m/d ln V is −0.01.", "A slope of under 1 eV in the volume is within the method's error, so even its sign is unsure.", "The remaining notes are on the crystal's structure and ground state.", "Its volume ends 6% smaller than in the measured structure from which it began. The calculation leaves out thermal and zero-point expansion."]}, "run_times": {"this_property": ["r²SCAN+rVV10 relaxation in a fixed cell, 11 runs (64 atoms, 72 k-points, spin-polarised): from 3.6 min (3 steps) to 13 min (7 steps) on 16 vCPUs, summing to 72 min.", "r²SCAN+rVV10 single point with band energies, 3 runs (64 atoms, 72 k-points, bands at 37 k-points, spin-polarised): 2.1 to 3.4 min each on 16 vCPUs, summing to 8.6 min.", "Together these used 22 vCPU-hours."]}}